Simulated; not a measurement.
{"formula": "SrCu2GaAl", "space_group": "P4/nmm", "property": "Bader charges", "method": {"name": "r²SCAN, with Bader's analysis of the density", "program": "our DFT code", "known_error": "In our tests on over 100 crystals, our DFT code's and VASP's mean charges of an element differed by 0.01 e in the median, and by about 0.3 e at most, in perchlorates, where our DFT code's match a calculation with all the electrons."}, "notes": ["Sites are numbered by element in the order of the structure's list, and are given only where an element's atoms differ by 0.05 e or more.", "A Bader charge is not an oxidation state: in a salt it's usually smaller, and in an alloy it also counts how the atoms share the space.", "Our own script averages the atoms' charges, and gives any maximum of the density on a bond between two like atoms of a non-metal or metalloid to those atoms.", "Electrons between the atoms, as in an electride, count as an atom's unless the density has a maximum there."], "values": {"mean_charges_e": {"Sr": 1.36, "Cu": -1.05, "Ga": -0.15, "Al": 0.89}, "charges_of_unlike_sites_e": {"Cu1": -1.33, "Cu2": -0.78}, "mean_basin_volumes_Å3": {"Sr": 18.4, "Cu": 21.5, "Ga": 19.5, "Al": 14.3}}, "structure": {"origin_choice": 2, "cell": {"a": 4.324, "c": 10.193}, "sites": [["Sr", "2c", 0.25, 0.25, 0.2515], ["Cu", "2a", 0.75, 0.25, 0], ["Cu", "2c", 0.25, 0.25, 0.6295], ["Ga", "2b", 0.75, 0.25, 0.5], ["Al", "2c", 0.25, 0.25, 0.8846]], "relaxed_in": "r²SCAN", "starting_structure": "a calculated one from the Open Quantum Materials Database"}, "ground_state": {"method": "r²SCAN", "program": "our DFT code", "energy_above_hull_meV_per_atom": 118, "magnetic_order": "none"}, "run_times": {"this_property": ["Our DFT code, r²SCAN single point with Bader charges (10 atoms, 486 k-points): 61 s on 4 vCPUs (Intel Xeon)."]}}